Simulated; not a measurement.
{"formula": "Mo2Se3S", "space_group": "P3m1", "property": "Bader charges", "method": {"name": "r²SCAN+rVV10, with Bader's analysis of the density", "program": "our DFT code", "known_error": "In our tests on over 100 crystals, our DFT code's and VASP's mean charges of an element differed by 0.01 e in the median, and by about 0.3 e at most, in perchlorates, where our DFT code's match a calculation with all the electrons."}, "notes": ["Sites are numbered by element in the order of the structure's list, and are given only where an element's atoms differ by 0.05 e or more.", "A Bader charge is not an oxidation state: in a salt it's usually smaller, and in an alloy it also counts how the atoms share the space.", "Our own script averages the atoms' charges, and gives any maximum of the density on a bond between two like atoms of a non-metal or metalloid to those atoms."], "caution": "The crystal's structure or ground state is in some doubt; see the notes after the results.", "structure": {"cell": {"a": 3.271, "c": 12.923}, "sites": [["Mo", "1a", 0, 0, 0], ["Mo", "1b", "1/3", "2/3", 0.4902], ["Se", "1a", 0, 0, 0.361], ["Se", "1a", 0, 0, 0.6193], ["Se", "1b", "1/3", "2/3", 0.8699], ["S", "1b", "1/3", "2/3", 0.117]], "relaxed_in": "r²SCAN+rVV10", "starting_structure": "a calculated one from the Open Quantum Materials Database"}, "values": {"mean_charges_e": {"Mo": 1.12, "Se": -0.52, "S": -0.7}, "charges_of_unlike_sites_e": {"Mo1": 1.2, "Mo2": 1.05}, "mean_basin_volumes_Å3": {"Mo": 13.4, "Se": 23.6, "S": 21.9}}, "ground_state": {"method": "r²SCAN+rVV10", "program": "our DFT code", "energy_above_hull_meV_per_atom": 7, "magnetic_order": "none"}, "notes_on_the_results": {"notes": ["The remaining notes are on the crystal's structure and ground state.", "At its size, the gap in r²SCAN+rVV10 is typically 20 to 40% too narrow, by our tests, and can be under half the real one."]}, "run_times": {"this_property": ["Our DFT code, r²SCAN+rVV10 single point with Bader charges (6 atoms, 432 k-points): 18 s on 4 vCPUs (AMD EPYC)."]}}